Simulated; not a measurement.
{"formula": "Cr2SeS2", "space_group": "Immm", "property": "refractive index and optical absorption", "method": {"name": "r²SCAN by independent particles, moved to HSE06's gap, without excitons, local fields, phonons or spin–orbit coupling", "program": "dft", "known_error": "We have no test on magnets, and in our tests on 54 other crystals with direct gaps over 1.2 eV, it missed the refractive index measured below the gap by 3% on average."}, "notes": ["HSE06 can open a false gap in a magnetic chalcogenide, pnictide or intermetallic compound of V, Cr, Fe, Co or Ni that is really a metal, or make a real gap far too wide: in one of our tests three times the measured one.", "The onsets share the error of HSE06's gap. In our tests on 44 magnetic insulators of 3d metals, HSE06 missed the measured gap, mostly an edge of absorption, by 0.7 eV on average, and was usually too wide.", "The remaining notes are on the crystal's structure and ground state.", "r²SCAN can choose the wrong magnetic order, or give one to a crystal that really has none."], "caution": "Some of these results are doubtful; see the notes after them.", "values": {"refractive_index_at_long_wavelengths": 3.34, "electronic_permittivity": 11.2, "refractive_index_at_589_nm": 3.29, "refractive_index_at_589_nm_by_polarisation": {"along a": 4.17, "along b": 1.7, "along c": 4.01}, "birefringence_at_long_wavelengths": 0.274, "birefringence_at_589_nm": 2.469, "abbe_number": null, "onset_of_direct_absorption_at_1_per_μm_eV": 1.48, "onset_above_band_gap_eV": 0.2, "onset_of_direct_absorption_at_10_per_μm_eV": 1.65, "direct_absorption_at_589_nm_per_μm": 16, "efficiency_of_an_ideal_solar_cell_0.5_μm_thick_by_direct_absorption_percent": 26.6}, "structure": {"cell": {"a": 3.529, "b": 4.752, "c": 11.324}, "sites": [["Cr", "4i", 0, 0, 0.1602], ["Se", "2b", 0, 0.5, 0.5], ["S", "4j", 0.5, 0, 0.3021]], "relaxed_in": "r²SCAN", "starting_structure": "a calculated one from the Alexandria database"}, "ground_state": {"method": "r²SCAN", "program": "dft", "energy_above_hull_meV_per_atom": 91, "magnetic_order": "antiferromagnetic"}, "notes_on_the_results": {"notes": ["Every transition is moved up by 0.76 eV, which makes the least direct gap 1.44 eV, as in HSE06. The band gap in HSE06 is 1.28 eV, and without phonons nothing is absorbed between the two.", "The transition across r²SCAN's least direct gap is weak: its Kane energy 2|p|²/m is 0.31 eV, as a mean over polarisations (0.00 along a, 0.92 along b and 0.00 along c). The first transition at that point whose mean Kane energy is 1 eV or more lies 0.52 eV higher.", "Some polarisation reaches 1 per μm at 1.44 eV, and at 1.86 eV all of them do, a spread of 0.42 eV. By axis, it is first reached at 1.84 eV along a, 1.44 eV along b and 1.86 eV along c.", "Up to 8 eV, the mean ε₂, smoothed by 0.1 eV, has peaks of 7.3 at 1.8 eV and 16 at 3.1 eV.", "Light of 589 nm lies above the direct gap, so the index there is the real part of a complex one, which we haven't tested and which can change fast with the wavelength. The mean index rises by 0.4697 from 656 to 486 nm, for an Abbe number of 4.9, which doesn't count, since the crystal absorbs at or near those wavelengths.", "The mean indices, the absorption, its onsets and the efficiency are from n and k averaged over the three principal polarisations, whose permittivities are the eigenvalues of the complex tensor. The electronic permittivity is the mean of those eigenvalues in the static limit, and so needn't be the mean index squared. At 589 nm the three polarisations have indices of 1.70, 4.01 and 4.17, and coefficients 4πk/λ of 37, 4.6 and 6.1 per μm. Where the polarisations differ much, a real film or powder can be far from their mean, depending on its grains' size and orientation. Strong transitions at lower photon energies push at least one polarisation's ε₁ near or below zero there. Local fields and those transitions' lifetimes would move and weaken that resonance, so the values at this wavelength are only rough.", "Sunlight (AM1.5G) offers 36.4 mA/cm² above the band gap of 1.28 eV, of which a film 500 nm thick on a mirror, with no reflection at its front, absorbs 29.6 by direct transitions. With only the radiative loss of a perfect absorber with that gap, a film's efficiency would be 26.6%. That is as uncertain as the absorption near the edge.", "The shift exceeds the gap that it corrects, so the strength of the absorption near the edge is uncertain. Where that absorption is strong, the index is uncertain too, even at long wavelengths. In a magnet one shift for all transitions is crude, and those within an ion's own shell, which colour many such crystals, are missing.", "The remaining notes are on the crystal's structure and ground state.", "Without a U, the gap in r²SCAN of a compound with moments on an open d shell can be several times too narrow."]}, "run_times": {"this_property": ["HSE06 single point with band energies (10 atoms, 36 k-points, bands at 6 k-points, spin-polarised): 27 s on 16 vCPUs (AMD EPYC).", "r²SCAN single point with independent-particle optics (10 atoms, 576 k-points, 114 bands, k·p interpolation between the k-points, spin-polarised): 66 s on 16 vCPUs (AMD EPYC).", "r²SCAN single point with independent-particle optics (10 atoms, 576 k-points, 1 k-point for the optics, 35 empty bands, spin-polarised): 50 s on 16 vCPUs (AMD EPYC).", "Together these used 38 vCPU-minutes."]}}